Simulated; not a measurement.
{"step": "N2H4* → 2 NH2*", "covered_by": "CH2CHCH2*, 2 in the cell, or 2.0 a nm²", "face": "Rh(111)", "about": "Part of a network of reactions for the thermal atomic layer deposition of Rh on itself. The slab was cut from the crystal at rev-vdW-DF2's lattice (a = 3.811 Å), and is 6.6 Å thick, with its lowest 50% of atoms held. In rev-vdW-DF2's tests of this slab with Cl, CO and an adatom, a finer k-mesh than the energies' moved an energy of adsorption by up to 0.01 eV (0.6%), a wider cell (where the site was the same) by 0.04 eV (2.1%), and more held layers by 0.06 eV (3.0%), where the percentages are of those energies' mean size. The clean slab has no moment in rev-vdW-DF2, but r²SCAN+rVV10 has a magnetic state that is 3 meV an atom lower, which isn't used.", "method": "Plane-wave PAW DFT in our DFT code. rev-vdW-DF2 made the structures and vibrations, from starts that learned potentials proposed, and r²SCAN+rVV10, optB88-vdW and RPBE are single points on those structures. optB88-vdW is close kin to rev-vdW-DF2, so their agreement shows little. RPBE has no dispersion, so it binds large fragments too weakly, to the slab and to each other. A star marks what is adsorbed. Energies are electronic, with no zero-point energy unless they say so. PET-MAD ran with D3 dispersion. The slab is Rh64, with its lowest 32 atoms held, in a cell of 1.01 nm² by 22.5 Å, with a dipole correction. Its k-mesh is 2×2 shifted for structures and 3×3 shifted for energies, which are extrapolated from a Gaussian smearing of 0.2 eV. Each energy had a search for lower electronic states. rev-vdW-DF2's also tested for a magnet, and the other methods have spin only where it found one. In a bond or a structure the slab's atoms are marked (s) and the layer's (l), and z is from the slab's highest atom under the layer alone. Atoms count as bonded within 1.22 times the sum of their covalent radii plus 0.1 Å, and hollows of different stacking aren't told apart. Wavenumbers are with the slab held still, so by the reduced mass the stretch of a bond to one of its atoms is too low, by up to about half where that atom is much the lighter. The layer is held still too, so the stretch of a heavy atom's bond to one of its light atoms can be several times too low. The layer's copies are spectators, and whatever the equation names is added to them. Every structure has that same count, which stay whole on the slab but are arranged anew, and its energy is taken against the layer alone, as its own search arranged it, which needn't be the lowest way. What is added can squeeze the spectators into the rest of a small cell, which can cost more than on a wide face at this coverage. Only a metal atom that is added, bare or in a complex, may bond to spectators, and not if one of its ligands is their like. Any other bond to one counts as another species, and so as another step. Whether such a layer would form, or last at a process's temperature, isn't tested here. Each reactant and product is at its lowest found, in a cell of its own with the whole layer.", "the_layer_alone_in_rev-vdW-DF2": {"copies_by_their_bonds": {"C to 1 Rh (×3)": 2}}, "search": "The learned potential PET-MAD began 18 scans and 40 guesses with the bonds half made, tried tops in 112 further arrangements of the spectators, and refined the lowest. DFT tried 3 of its lowest paths, and a lower one may exist. Moves between sites, of the spectators too, are taken to be faster than the step.", "known_errors": ["Against 15 barriers of small molecules on Ru, Rh, Ir and NiAl, derived from measurements (three are those of functionals that match molecular beams, one of them RPBE), the mean absolute error was 0.41 eV (46% of the mean size) in rev-vdW-DF2, 0.50 (55%) in r²SCAN+rVV10, 0.35 (39%) in optB88-vdW and 0.16 (18%) in RPBE. On average rev-vdW-DF2 put the 7 from the gas 0.56 eV (77%) too low, the 5 splittings on the surface 0.29 eV (31%) too low and the 3 recombinations 0.28 eV (22%) too high. In rev-vdW-DF2, 29 differences between them of over 0.2 eV (0.87 on average) were 58% off, and 86% had the right sign. So rev-vdW-DF2 missed our pass mark (0.2 eV and 25%, with differences under 50% off and 85% right in sign). RPBE met it. Trends between faces are barely tested. No measured case had a halogen, a precursor or a large ligand, or was on Mo or a silicide.", "That check is of clean faces. Among spectators only two values were checked, water's binding among O on Ru and CO's barrier to burning among O on Rh (with 0.44 of a layer, against the measured 0.5), and the mean absolute error was 0.18 eV (20% of the mean size) in rev-vdW-DF2, 0.33 (37%) in r²SCAN+rVV10, 0.18 (21%) in optB88-vdW and 0.27 (30%) in RPBE. These are too few for a pass.", "A lower arrangement may exist. A fragment that is no step's reactant has seldom had such a start.", "Of 161 random states and tops on covered faces, a search twice as long from another seed found one lower by over 0.1 eV for 29 (18%), by 1.12 eV at most, and only a higher one for 25. It found one for 1 of the 2 that had none.", "In 14 random cases with no spin in the narrower cells, VASP's r²SCAN+rVV10 gave the saddles' heights over their two ends within 0.008 eV of this program's on average (1.0% of their mean size), and 0.04 eV at worst."], "outcome": "The top is a saddle that was converged on DFT's forces, with a negative curvature along its mode. DFT relaxations from its two sides gave the structures before and after it. Those could stop at 0.05 eV/Å, so either may be a shelf and no true minimum.", "top_above_the_reactants_eV": {"covered": {"rev-vdW-DF2": 0.32, "r²SCAN+rVV10": 0.39, "optB88-vdW": 0.31}, "clean": {"rev-vdW-DF2": 0.39, "r²SCAN+rVV10": 0.49, "optB88-vdW": 0.33, "RPBE": 0.33}}, "top_above_the_free_molecule_eV": {"covered": {"rev-vdW-DF2": -0.87, "r²SCAN+rVV10": -0.97, "optB88-vdW": -0.91, "RPBE": 0.05, "range": "1.02 eV, 146% of their mean size (0.10 eV without RPBE)", "signs": "differ, but only by RPBE's"}, "clean": {"rev-vdW-DF2": -1.17, "r²SCAN+rVV10": -1.28, "optB88-vdW": -1.19, "RPBE": -0.27}}, "top_above_the_products_eV": {"covered": {"rev-vdW-DF2": 1.8, "r²SCAN+rVV10": 2.05, "optB88-vdW": 1.76, "RPBE": 1.68, "range": "0.37 eV, 20% of their mean size (0.29 eV without RPBE)"}, "clean": {"rev-vdW-DF2": 1.69, "r²SCAN+rVV10": 1.92, "optB88-vdW": 1.66, "RPBE": 1.59}}, "reaction_energy_eV": {"covered": {"rev-vdW-DF2": -1.48, "r²SCAN+rVV10": -1.66, "optB88-vdW": -1.45, "signs": "agree"}, "clean": {"rev-vdW-DF2": -1.3, "r²SCAN+rVV10": -1.44, "optB88-vdW": -1.33, "RPBE": -1.26}}, "rise_of_the_top_from_the_clean_face_eV": {"rev-vdW-DF2": 0.3, "r²SCAN+rVV10": 0.31, "optB88-vdW": 0.28, "RPBE": 0.32, "range": "0.04 eV, 13% of their mean size (0.03 eV without RPBE)", "signs": "agree"}, "rates": {"about": "By transition-state theory, at kT/h over the highest in free energy of the top and the two sides, with no tunnelling, diffusion or count of equivalent paths. Where two fragments meet, a constant is per site, and is to be multiplied by both coverages. The adsorbate's atoms vibrate harmonically on a rigid slab, with imaginary modes and those under 50 cm⁻¹ raised to that, which understates the entropy of what is loosely bound. They leave out the layer's own vibrations and the entropy of its arrangements.", "°C": [200, 300, 400], "forward": {"rev-vdW-DF2_zero_point_change_to_the_top_eV": -0.1, "rev-vdW-DF2_prefactor_over_the_top_at_300_°C_per_s": "9.1e+11", "log10_rate_constant_per_s": {"rev-vdW-DF2": [9.6, 10.0, 10.4], "r²SCAN+rVV10": [8.8, 9.4, 9.8], "optB88-vdW": [9.7, 10.1, 10.5], "RPBE": [8.2, 8.9, 9.4], "range": [1.5, 1.2, 1.1], "range_without_RPBE": [0.9, 0.7, 0.7]}}, "backward": {"rev-vdW-DF2_zero_point_change_to_the_top_eV": -0.02, "rev-vdW-DF2_prefactor_over_the_top_at_300_°C_per_s": "1.4e+13", "log10_rate_constant_per_s": {"rev-vdW-DF2": [-5.8, -2.5, -0.1], "r²SCAN+rVV10": [-8.5, -4.7, -2.0], "optB88-vdW": [-5.5, -2.2, 0.1], "RPBE": [-4.5, -1.4, 0.8], "range": [4.0, 3.3, 2.8], "range_without_RPBE": [3.0, 2.5, 2.1]}}, "from_the_gas": {"about": "Of an ideal gas that is trapped at every collision, and then either leaves or takes this step, on 15 sites a nm². It assumes a free way to where the path begins, which may be a ready hole in the layer, so the real chance may be orders of magnitude lower.", "collisions_per_site_and_s_at_10_Pa": [14000.0, 13000.0, 12000.0], "log10_chance_per_collision_if_the_way_in_is_free": {"rev-vdW-DF2": [0.0, 0.0, 0.0], "r²SCAN+rVV10": [0.0, 0.0, 0.0], "optB88-vdW": [0.0, 0.0, 0.0], "RPBE": [-4.5, -4.3, -4.2], "range": [4.5, 4.3, 4.2], "range_without_RPBE": [0.0, 0.0, 0.0]}}}, "in_rev-vdW-DF2": {"apart": {"N2H4*": "N to 1 Rh", "NH2*": "N to 2 Rh"}, "along_the_path": {"before": {"eV_against_the_top_on_the_structures_mesh": -0.3, "parting_N1–N4_Å": 1.48, "bonded": "N to 1 Rh (×2)"}, "top": {"eV_against_the_top_on_the_structures_mesh": 0.0, "parting_N1–N4_Å": 1.94, "bonded": "N to 1 Rh (×2)"}, "after": {"eV_against_the_top_on_the_structures_mesh": -1.63, "parting_N1–N4_Å": 5.36, "bonded": "N to 2 Rh (×2)"}}, "at_the_top": {"bonds_to_the_slab_Å": {"N1–Rh(s)": [1.99], "N4–Rh(s)": [1.99]}, "own_bonds_Å": {"N1–H2": 1.03, "N1–H3": 1.03, "N4–H5": 1.03, "N4–H6": 1.03}, "bader_charge_e": -0.08, "bader_charges_e": {"N1": -0.77, "H2": 0.36, "H3": 0.36, "N4": -0.77, "H5": 0.36, "H6": 0.36}, "work_function_eV": {"the_layer_alone": 4.41, "with_it": 3.6}, "wavenumbers_cm-1": "295i 118 137 217 446 457 544 581 760 774 801 833 1413 1434 3294 3299 3419 3422", "to_the_nearest_spectators_Å": ["H6–H(l) 2.86", "H3–H(l) 3.21"], "structure_Å": "N1 0.00 0.00 1.89; H2 -0.63 -0.61 2.43; H3 0.84 0.24 2.44; N4 -0.97 1.68 1.90; H5 -1.82 1.43 2.43; H6 -0.35 2.28 2.45; Rh(s) 0.19 -0.31 -0.06; Rh(s) -1.14 2.00 -0.05; H(l) -0.32 5.12 2.18; H(l) 3.50 2.02 2.43"}}, "doubts": ["The barrier to getting through the layer from the gas has no estimate here, and may be what limits this step."], "run_times": ["a search for a fragment's layers with the learned potential PET-MAD (136 atoms): 3,012 s on 16 vCPUs (AMD EPYC).", "anneals by molecular dynamics, and relaxations with a learned potential, and not DFT (80 atoms): 85 s on one shared H100.", "relaxations with a learned potential, and not DFT (80 atoms): 2 s on one shared H100.", "rev-vdW-DF2 relaxation of a slab in our DFT code, 5 runs (80 atoms): 67 to 221 s each on 16 vCPUs (AMD EPYC, Intel Xeon).", "rev-vdW-DF2 single point on a slab in our DFT code, with a search for lower electronic states, 4 runs (80 to 86 atoms): 34 to 1,005 s each on 16 vCPUs (AMD EPYC, Intel Xeon).", "a search for a fragment's poses with the learned potential PET-MAD (70 atoms): 148 s on 16 vCPUs (AMD EPYC).", "a search for a step's saddles with the learned potential PET-MAD, 2 runs (70 to 86 atoms): 1,165 to 1,500 s each on 16 vCPUs (AMD EPYC).", "a search for a fragment's poses among spectators with the learned potential PET-MAD (86 atoms): 431 s on 16 vCPUs (Intel Xeon).", "rev-vdW-DF2 search for a saddle and its ends in our DFT code, with the learned potential PET-MAD choosing the steps (86 atoms): 785 s on 16 vCPUs (AMD EPYC).", "r²SCAN+rVV10 single point on a slab in our DFT code, with a search for lower electronic states, 2 runs (80 to 86 atoms): 276 to 348 s each on 16 vCPUs (AMD EPYC, Intel Xeon).", "optB88-vdW single point on a slab in our DFT code, with a search for lower electronic states, 2 runs (80 to 86 atoms): 52 to 88 s each on 16 vCPUs (AMD EPYC).", "RPBE single point on a slab in our DFT code, with a search for lower electronic states, 2 runs (80 to 86 atoms): 37 to 53 s each on 16 vCPUs (AMD EPYC).", "rev-vdW-DF2 force constants of an adsorbate by finite differences in our DFT code (86 atoms): 2,295 s on 16 vCPUs (Intel Xeon)."]}